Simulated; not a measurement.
{"property": "migration barrier, by several methods", "host": "SrTiO3", "host_structure": "tetragonal", "defect": "interstitial N", "charge": 3, "unpaired_electrons": 0, "definition": "The highest point of the lowest path that was found on which the guest can travel without end in at least one direction, counted from the defect's lowest form (a form is a relaxed local minimum), at a fixed charge and spin. As for diffusion in equilibrium, the path needn't pass through that form, though a guest that starts there has to get out of it first. The guest may take a host atom's site while that atom stays beside it (within 3.3 Å for the lowest form, unless the path has a lower one, and about 4.7 Å on the way, or 0.3 Å more in the larger cell). It leaves out the energy to form the defect, and any trapping at others. That path is r²SCAN's, for travel within the (0 0 1) plane. A rough first look in r²SCAN tried the charges +3, +1, −1 and −3, and set aside −3, for which it had no lowest form that held its carriers. This one was taken as the lowest of the rest over part of the gap. It needn't be the stable one at a given Fermi level.", "in_every_method": "The structures are r²SCAN's, in fixed supercells on the host's r²SCAN lattice, and the other methods' values are at those. A method shares the doubts of those that it builds on. There is no zero-point, thermal or spin–orbit term, and the two functionals have no added dispersion term. The values are for supercells with no spin polarisation, and a state with opposite moments on two parts of the defect can be lower. A charged cell has a uniform background, and no correction, which would nearly cancel in a barrier.", "check_against_measurements": "The only measured barriers of interstitials in oxides were of H, Li and He in TiO₂, SnO₂ and In₂O₃. The methods agreed far better with each other than with those. The search can miss a lower form or path, which no later method would mend, and a measured barrier can include trapping or be along a harder direction.", "methods": [{"method": "r²SCAN", "program": "dft", "how": "Plane-wave PAW DFT, on the host's r²SCAN lattice, with the supercell fixed and all atoms free. Forms were relaxed from many starts and joined by climbing-image elastic bands, in r²SCAN at 420 eV, in 80 sites with one mean-value k-point. The search then went on from its low forms and hops in 270 sites with one mean-value k-point. In all it took 133 relaxations and 154 bands in r²SCAN. r²SCAN's barrier is from single points on the deciding structures, at 520 eV with 2×2×2 k-points. Those runs were made earlier, and aren't among the times below.", "known_error": "It missed 5 measured barriers in oxides by 0.42 eV on average (at worst 1.16 too low).", "barrier_eV": 0.32}, {"method": "HSE06", "program": "dft", "how": "r²SCAN's value, plus the change from r²SCAN to HSE06 in self-consistent single points, in 80 sites at 520 eV with one mean-value k-point.", "known_error": "It missed 5 measured barriers in oxides by 0.44 eV on average (at worst 1.17 too low).", "barrier_eV": 0.53}, {"method": "RPA+ on r²SCAN's orbitals", "program": "dft", "how": "r²SCAN's value, plus the change from r²SCAN to exact exchange with random-phase correlation and a local short-range correction, evaluated once on r²SCAN's orbitals. That is for the whole cell of 80 sites at 500 eV, without the cores' correlation, at the one k-point (½, ½, 0).", "known_error": "It missed 5 measured barriers in oxides by 0.47 eV on average (at worst 1.16 too low). Another k-point moved its change by up to 0.24 eV in a test with a small gap, and by 0.03 or less in four others.", "barrier_eV": 0.36, "each_run_with_its_scf": ["14.9 minutes on 32 vCPUs, with 21 GiB", "16.7 minutes on 32 vCPUs, with 21 GiB"]}, {"method": "RPA+ on HSE06's orbitals", "program": "dft", "how": "HSE06's value, plus the change from HSE06 to exact exchange with random-phase correlation and a local short-range correction, evaluated once on HSE06's orbitals. That is for the whole cell of 80 sites at 500 eV, without the cores' correlation, at the one k-point (½, ½, 0).", "known_error": "It missed 5 measured barriers in oxides by 0.47 eV on average (at worst 1.16 too low). Other k-points moved its change by up to 0.05 eV in five hops in Si and Ge.", "barrier_eV": 0.4, "each_run_with_its_scf": ["18.7 minutes on 32 vCPUs, with 29 GiB", "25.8 minutes on 32 vCPUs, with 29 GiB"]}, {"method": "CCSD(T) embedded in RPA+", "program": "dft", "how": "The value in RPA+ on HSE06's orbitals, plus the change when coupled cluster with singles, doubles and perturbative triples replaces it for 82 electrons on and around 1 N, 5 O and 5 Ti, in the same cell and at the same k-point. It keeps about 8 to 11 virtual natural orbitals for each occupied one, with an MP2 correction for more. The rest of the crystal stays in RPA+.", "known_error": "It missed 5 measured barriers in oxides by 0.46 eV on average (at worst 1.13 too low). A larger region or more virtual orbitals moved it by up to 0.03 eV in five simple closed-shell hops.", "barrier_eV": 0.39, "each_run_with_its_scf_and_rpa": ["107.7 minutes on 60 vCPUs, with 45 GiB", "75.5 minutes on 60 vCPUs, with 45 GiB"]}], "warnings_in_those_runs": {"correlation_precision": "With these settings, the correlated method runs partly below double precision."}, "structures": {"about": "r²SCAN's places in the smaller cell, in Å, of the atoms near the change, at the minimum and then at the saddle, where like atoms are paired by nearness. The saddle needn't lie beside the minimum, so the arrows needn't show a single hop, and an atom's periodic image may be nearer to the guest than the place that is shown. A star marks CCSD(T)'s region.", "unit_cell_ang": [[5.518, 0.0, 0.0], [0.0, 5.518, 0.0], [0.0, 0.0, 7.827]], "supercell_ang": [[-11.036, 0.0, 0.0], [0.0, 11.036, 0.0], [5.518, -5.518, -7.827]], "atoms": ["N* 0.00 0.00 0.00 → 0.46 0.46 0.16", "O* 0.01 -1.07 -1.02 → 0.00 -1.62 -1.38", "O* -1.13 -0.30 0.79 → -0.76 0.12 0.66", "O* -1.36 -3.13 0.32 → -1.63 -2.82 0.47", "O* 1.43 2.50 0.51 → 1.01 2.03 0.62", "O* 1.15 -0.27 0.78 → 1.39 -0.34 0.72", "Ti* 0.03 -2.10 0.73 → -0.05 -1.95 0.47", "Ti* 2.80 1.21 0.42 → 2.95 1.18 0.45", "Ti* -0.03 3.81 0.43 → -0.05 3.90 0.43", "Ti* -2.82 -4.49 0.43 → -2.78 -4.46 0.44", "Ti* 0.00 -1.64 -3.60 → 0.02 -1.66 -3.47", "Ti -2.81 1.18 0.42 → -2.82 1.27 0.44", "Sr 0.01 1.33 -1.91 → -0.07 1.24 -1.94", "Sr 0.00 1.23 2.58 → 0.00 1.19 2.74", "Sr -2.82 -1.67 2.47 → -2.77 -1.67 2.50", "Sr -2.78 -1.64 -1.49 → -2.76 -1.64 -1.57", "Sr 0.00 -4.54 -1.51 → 0.02 -4.47 -1.57", "Sr 2.72 3.87 2.44 → 2.78 3.89 2.49", "O -4.10 -3.08 0.49 → -4.31 -3.20 0.52", "O -2.83 -4.60 -1.44 → -2.80 -4.45 -1.42", "O 0.05 -2.10 2.53 → -0.07 -1.79 2.47", "O -1.37 -5.85 0.53 → -1.21 -5.62 0.48", "O 1.40 5.23 0.53 → 1.53 4.94 0.51", "O 2.64 0.98 -1.42 → 2.68 1.10 -1.41", "O 2.84 1.20 2.48 → 2.83 1.17 2.47", "O -1.36 2.46 0.53 → -1.64 2.71 0.49", "O 4.18 2.44 0.36 → 3.94 2.69 0.46", "O 1.45 -3.07 0.28 → 1.19 -3.25 0.49", "O -2.63 -4.36 2.46 → -2.70 -4.40 2.46", "O 0.03 3.81 2.50 → -0.05 3.84 2.49", "O -1.35 -3.00 -3.16 → -1.35 -3.05 -3.33", "Sr 2.73 3.85 -1.54 → 2.75 3.88 -1.56", "Sr 2.79 -1.63 -1.51 → 2.78 -1.65 -1.52", "O 0.02 3.87 -1.48 → 0.00 3.82 -1.47", "O 1.38 -3.02 -3.17 → 1.41 -3.00 -3.40", "O -2.81 1.21 2.49 → -2.72 1.11 2.45", "O 1.39 -0.31 -3.52 → 1.34 -0.24 -3.46", "O -1.32 -0.28 -3.55 → -1.42 -0.29 -3.47", "O -4.03 -0.31 0.54 → -3.90 -0.46 0.51", "O -2.57 0.97 -1.42 → -2.70 1.08 -1.44", "Sr 0.00 -4.65 2.51 → 0.01 -4.50 2.49"]}, "run_times": ["r²SCAN single point, in the DFT code, 2 runs (81 atoms): 12 s each on 16 vCPUs (AMD EPYC).", "HSE06 single point, in the DFT code, 2 runs (81 atoms): 52 to 57 s each on 16 vCPUs (AMD EPYC).", "RPA+ single point on r²SCAN's orbitals, in the DFT code, 2 runs (81 atoms): 898 to 1,004 s each on 32 vCPUs (AMD EPYC).", "RPA+ single point on HSE06's orbitals, in the DFT code, 2 runs (81 atoms): 1,121 to 1,547 s each on 32 vCPUs (AMD EPYC).", "CCSD(T) within RPA+ single point on HSE06's orbitals, in the DFT code, 2 runs (81 atoms): 4,533 to 6,466 s each on 60 vCPUs (Intel Xeon)."]}